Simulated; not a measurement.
{"formula": "Er2Fe3Si5", "space_group": "P4/mnc", "property": "altermagnetism and spin splitting", "method": {"name": "r²SCAN", "program": "Our DFT code and BoltzTraP2 26.3.1", "known_error": "Its classing of a given order agreed with a second analysis for all 137 antiferromagnets in our tests, and r²SCAN overstated the largest splitting by 40% in the one metal that we set against photoemission (Yang et al., arXiv:2405.12575)."}, "notes": ["The class leaves out the moments of the 4f electrons that are held in the core, and so holds only while those have no order of their own.", "The remaining notes are on the crystal's structure and ground state.", "Er is calculated as trivalent, with its 4f electrons held in the core, so their moment and levels are left out. Its PAW file is pslibrary's, regenerated with an added f projector that was set by agreement with VASP.", "r²SCAN can give a metal moments that are too large, or that the real one lacks, and can choose the wrong order."], "caution": "The crystal's structure or ground state is in some doubt; see the notes after the results.", "structure": {"cell": {"a": 10.271, "c": 5.428}, "sites": [["Er", "8h", 0.0689, 0.2373, 0], ["Fe", "4d", 0, 0.5, 0.25], ["Fe", "8h", 0.3547, 0.6237, 0], ["Si", "4e", 0, 0, 0.2681], ["Si", "8g", 0.1776, 0.6776, 0.25], ["Si", "8h", 0.1791, 0.4788, 0]], "relaxed_in": "r²SCAN", "starting_structure": "a calculated one from the Materials Project"}, "values": {"is_altermagnet_without_4f_moments": true, "largest_spin_moment_within_a_sphere_without_4f_moments_μB": 0.8, "wave_type": "d", "mean_splitting_in_the_top_1_eV_of_filled_states_eV": 0.019, "mean_splitting_in_the_bottom_1_eV_of_empty_states_eV": 0.032, "largest_splitting_in_those_filled_states_eV": 0.222, "largest_spin_polarisation_of_a_current_percent": 18, "is_clearly_below_other_sorts_of_order": false, "best_other_order_less_best_altermagnet_meV_per_magnetic_atom": 0.9}, "ground_state": {"method": "r²SCAN", "program": "our DFT code", "energy_above_hull_meV_per_atom": 0, "magnetic_order_without_4f_moments": "antiferromagnetic", "kind_of_order_is_decided_in_this_method": false}, "notes_on_the_results": {"notes": ["In the calculated order, spins are opposed in all of the Fe2–Fe2 pairs at 2.77 Å and in none at 3.92 Å. An element's sites are numbered as they come in the structure. The real crystal's pattern can be another.", "It is an altermagnet, of d-wave type. No translation or inversion takes one spin's atoms to the other's, but a fourfold rotation does. So the two spins' bands are split, with a sign that changes across two surfaces through Γ. Of the orders that were searched, the best that isn't an altermagnet lies within 4 meV per magnetic atom of it, which is too close to rank. An order that alternates from cell to cell is no altermagnet. For each of the 5 distinct ways to double the cell, the one that is most like this order was also run, with no atom moved from this order's own relaxed structure. The lowest of those, which alternates across the (100) planes, lies within 4 meV per magnetic atom of it, which is too close to rank. The energy that is given for the best other order counts the lowest of the doubled cells too.", "The splittings leave out spin–orbit coupling, and are between each band and the same band of the other spin at its k-point. A mean splitting is over a mesh of 251 k-points that is skewed to keep off the planes where symmetry allows no splitting. The largest splitting found in the top 1 eV of the filled states is 0.22 eV, between −0.06 and +0.16 eV from the Fermi level, at a point near k = (0.27, 0.22, 0.14). Bands are paired in order of energy, which understates a splitting where they cross. By BoltzTraP2, at 300 K and with one relaxation time for both spins, a current is polarised by up to 18%, one way along [1 1 0] and the other way along [1 −1 0]. Here k is in the reciprocal axes of the conventional cell.", "The remaining notes are on the crystal's structure and ground state.", "The magnetic order is undecided, since the lowest states are too close to rank with confidence."]}, "run_times": {"this_property": ["Our DFT code, r²SCAN single point with band energies (40 atoms, 160 k-points, bands at 125 k-points, spin-polarised): 2.5 min on 16 vCPUs (AMD EPYC).", "BoltzTraP2, band interpolation and Boltzmann transport for one spin (40 atoms, 12 bands, 76 irreducible k-points): 2 s on 16 vCPUs (Intel Xeon).", "Our DFT code, r²SCAN single point, 6 runs (spin-polarised): from 40 s (40 atoms, 64 k-points) to 3.0 min (80 atoms, 32 k-points) on 16 vCPUs, summing to 12 min.", "Together these used 3.9 vCPU-hours."]}}